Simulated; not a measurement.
{"formula": "C12H14O10", "space_group": "P-1", "property": "relaxed structure and formation energy", "method": {"name": "r²SCAN+rVV10", "program": "dft", "known_error": "On molecular and organic crystals with hydrogen in our tests, none with a Hubbard U, it put 14 formation energies 0.1 eV per atom below their measured enthalpies, and made volumes 5% too small, on average. Its competing phases and elements may have used any of our builds. Put on one zero, their energies agreed within 0.13 meV per atom in nine of ten, but about one magnetic run in fifty ended in another state."}, "notes": ["The hull is built from a list of measured and predicted phases of these elements, in the same method. Most of those were relaxed by a learned potential and then loosely by DFT, which in a few left the potential's cell as it was.", "The formation energy leaves out zero-point energy, which matters with so much hydrogen.", "The cohesive energy is relative to free atoms, and not to free molecules.", "An organic compound can lie far above the hull and still keep, since its bonds change only over high barriers.", "The groups are judged by their atoms' distances, and leave out bonds to metals.", "A label such as C1 counts that element's sites, in the structure's order.", "The formation energy is relative to graphite, H₂ molecules and O₂ molecules.", "Our list of phases has no other structure of this formula, so none was compared.", "In a crystal of molecules, the gap in r²SCAN+rVV10 was typically 35 to 45% narrower than by G₀W₀ in our tests."], "structure": {"cell": {"a": 3.7, "b": 11.019, "c": 15.629, "alpha": 89.55, "beta": 89.36, "gamma": 88.95}, "sites": [["C", "2i", 0.0002, 0.1202, 0.4753], ["C", "2i", -0.0372, 0.08, 0.8755], ["C", "2i", 0.1233, 0.9101, 0.4432], ["C", "2i", 0.1256, 0.0324, 0.4181], ["C", "2i", 0.2378, 0.8057, 0.3881], ["C", "2i", 0.2583, 0.5593, 0.1714], ["C", "2i", 0.2797, 0.0731, 0.3344], ["C", "2i", 0.3143, 0.2949, 0.1076], ["C", "2i", 0.3323, 0.5668, 0.6032], ["C", "2i", 0.3897, 0.523, 0.0845], ["C", "2i", 0.3951, 0.4039, 0.0538], ["C", "2i", 0.4969, 0.6168, 0.0304], ["H", "2i", 0.0093, 0.2149, 0.457], ["H", "2i", 0.0323, 0.1455, 0.1057], ["H", "2i", 0.1547, 0.9255, 0.0604], ["H", "2i", 0.0619, 0.4844, 0.7338], ["H", "2i", 0.1887, 0.7357, 0.277], ["H", "2i", 0.2486, 0.9002, 0.1708], ["H", "2i", 0.1595, 0.1528, 0.8733], ["H", "2i", 0.2806, 0.2093, 0.2562], ["H", "2i", 0.2597, 0.9672, 0.8025], ["H", "2i", 0.2517, 0.6466, 0.6401], ["H", "2i", 0.2265, 0.5753, 0.5383], ["H", "2i", 0.3344, 0.3903, 0.6301], ["H", "2i", 0.3737, 0.4396, 0.3999], ["H", "2i", 0.4851, 0.7087, 0.0543], ["O", "2i", 0.0274, 0.4864, 0.2065], ["O", "2i", 0.1046, 0.2195, 0.0688], ["O", "2i", 0.087, 0.8039, 0.3131], ["O", "2i", 0.1616, 0.1816, 0.3113], ["O", "2i", 0.1364, 0.9657, 0.8584], ["O", "2i", 0.1873, 0.4625, 0.6456], ["O", "2i", 0.3612, 0.6546, 0.2029], ["O", "2i", 0.4492, 0.2786, 0.1781], ["O", "2i", 0.4426, 0.7269, 0.4166], ["O", "2i", 0.5013, 0.0122, 0.2941]], "relaxed_in": "r²SCAN+rVV10", "before_relaxation": {"source": "a measured one from the Crystallography Open Database", "space_group": "P-1", "cell": {"a": 3.886, "b": 11.024, "c": 15.914, "alpha": 89.83, "beta": 88.32, "gamma": 90}, "sites": [["C", "2i", 0.0004, 0.1208, 0.4761], ["C", "2i", 0.0265, 0.0785, 0.8743], ["C", "2i", 0.1222, 0.911, 0.4438], ["C", "2i", 0.124, 0.0334, 0.4196], ["C", "2i", 0.2365, 0.8075, 0.3881], ["C", "2i", 0.2411, 0.5641, 0.1668], ["C", "2i", 0.2767, 0.0744, 0.3367], ["C", "2i", 0.2895, 0.2989, 0.1079], ["C", "2i", 0.3705, 0.568, 0.6139], ["C", "2i", 0.3801, 0.5258, 0.082], ["C", "2i", 0.3837, 0.4059, 0.0532], ["C", "2i", 0.4975, 0.6183, 0.0286], ["H", "2i", 0.0001, 0.2037, 0.4596], ["H", "2i", 0.0322, 0.1662, 0.1031], ["H", "2i", 0.0324, 0.9177, 0.0655], ["H", "2i", 0.0612, 0.4809, 0.754], ["H", "2i", 0.1644, 0.7473, 0.2867], ["H", "2i", 0.1799, 0.906, 0.158], ["H", "2i", 0.2016, 0.1398, 0.8601], ["H", "2i", 0.2449, 0.2001, 0.2664], ["H", "2i", 0.282, 0.963, 0.808], ["H", "2i", 0.2896, 0.641, 0.6434], ["H", "2i", 0.306, 0.5724, 0.5549], ["H", "2i", 0.34, 0.399, 0.635], ["H", "2i", 0.3785, 0.4375, 0.3831], ["H", "2i", 0.4966, 0.6995, 0.0483], ["O", "2i", 0.0053, 0.4926, 0.1988], ["O", "2i", 0.0796, 0.2248, 0.0709], ["O", "2i", 0.0912, 0.8068, 0.3148], ["O", "2i", 0.1537, 0.1802, 0.3129], ["O", "2i", 0.157, 0.9618, 0.8543], ["O", "2i", 0.2171, 0.4636, 0.6523], ["O", "2i", 0.3419, 0.658, 0.199], ["O", "2i", 0.4118, 0.2833, 0.177], ["O", "2i", 0.4316, 0.7304, 0.4137], ["O", "2i", 0.4949, 0.0166, 0.298]]}}, "values": {"formation_energy_eV_per_atom": -0.631, "energy_above_hull_meV_per_atom": 165, "cohesive_energy_eV_per_atom": 4.9, "band_gap_eV": 3.28, "gap_is_direct": false, "least_direct_gap_eV": 3.37, "density_g_per_cm3": 1.66, "volume_Å3_per_atom": 8.85, "magnetic_order": "none", "covalent_groups_of_non_metals_per_formula_unit": {"C10H6O8": 1, "CH4O": 2}, "dimensions_of_bonding": 0, "is_polar": false, "nearest_neighbours_Å": {"H–O": 0.98, "C–H": 1.08, "C–O": 1.22, "C–C": 1.39}, "neighbours": {"C1 and C12": "1 H at 1.08 Å and 2 C at 1.39 Å (C–C–C 122°)", "C2 and C9": "3 H at 1.09 Å and 1 O at 1.43 Å", "C3, C4, C10 and C11": "3 C at 1.39 to 1.49 Å", "C5, C6, C7 and C8": "2 O at 1.22 to 1.32 Å (125 to 126° apart) and 1 C at 1.49 Å", "H1, H3, H6, H7, H10, H11, H13 and H14": "1 C at 1.08 to 1.09 Å", "H2 and H4": "1 O at 1.03 to 1.04 Å, facing 1 O at 1.47 to 1.49 Å (O–H···O 166 to 171°)", "H5, H8 and H12": "1 O at 0.99 to 1.01 Å, facing 1 O at 1.56 to 1.69 Å (O–H···O 166 to 168°)", "H9": "1 O at 0.98 Å, facing 1 O at 1.76 Å (O–H···O 173°)", "O1, O2, O3, O4, O5 and O6": "1 H at 0.98 to 1.04 Å and 1 C at 1.30 to 1.43 Å", "O7, O8, O9 and O10": "1 C at 1.22 to 1.23 Å"}, "lowest_mixture_of_other_formulas": [{"formula": "H2O", "space_group": "R-3", "share_of_atoms": 0.583, "formation_energy_eV_per_atom": -1.067, "structure_is_from": "the Materials Project"}, {"formula": "C", "share_of_atoms": 0.292}, {"formula": "CO2", "space_group": "Pa-3", "share_of_atoms": 0.125, "formation_energy_eV_per_atom": -1.384, "structure_is_from": "the Materials Project"}], "energy_above_that_mixture_meV_per_atom": 165}, "measured": ["Measured at 93 K: a = 3.886 Å, b = 11.024 Å, c = 15.914 Å, α = 89.83°, β = 88.32° and γ = 90.00° (Fujii et al., Chemical Communications, 2010; COD 7111673). The relaxed volume is 6.5% smaller. In the measured cell, the relaxed fractional coordinates put every atom but H within 0.25 Å of its measured place, and every H within 0.49 Å. A measured place of H is often rough, above all where it was found with X-rays, which hardly see H and put it too near the atom that it is bonded to."], "notes_on_the_results": {"notes": ["DFT reaches this structure both by itself and after a learned potential has taken the relaxation's first steps. No distortion of lower symmetry was looked for, except any that an order of spins or orbitals brings, so the crystal may be unstable against one.", "Its volume ends 7% smaller than in the measured structure from which it began. The calculation leaves out thermal and zero-point expansion.", "The strongest bonds, judged by their lengths, form separate C₁₀H₆O₈ and CH₄O groups, and the shortest contact between those is H–O at 1.47 Å. Between atoms other than H it is O–O at 2.50 Å.", "No moments survive from a start with parallel spins.", "The band gap is indirect, from the zone-boundary point k = (0.5, 0, 0.5) to Γ. The least direct gap lies at the zone-boundary point k = (0.5, 0, 0.5). Here k is in the reciprocal axes of the conventional cell."]}, "run_times": {"relaxation_and_ground_state": ["The learned potential PET-MAD, first guess at the structure, which DFT may not use (72 atoms): 72 s on 4 vCPUs (AMD EPYC).", "r²SCAN+rVV10 single point, 2 runs (72 atoms, 12 k-points, spin-polarised): 9 s each on 16 vCPUs (AMD EPYC).", "r²SCAN+rVV10 relaxation, 4 runs (72 atoms): from 9 s (16 k-points, 2 steps) to 60 s (12 k-points, 15 steps) on 16 vCPUs, summing to 1.9 min.", "r²SCAN+rVV10 single point with band energies, 2 runs (72 atoms, 16 k-points): 23 s (bands at 30 k-points) and 53 s (bands at 74 k-points) on 16 vCPUs (Intel Xeon).", "Together these used 60 vCPU-minutes."]}}